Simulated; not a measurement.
{"formula": "CaRh2As2", "space_group": "I4/mmm", "property": "relaxed structure and formation energy", "method": {"name": "r²SCAN", "program": "dft", "known_error": "On compounds other than oxides and halides in our tests, it missed measured formation enthalpies by 0.06 eV per atom and volumes by 1.6% on average. Its competing phases and elements may have used any of our builds. Put on one zero, their energies agreed within 0.13 meV per atom in nine of ten, but about one magnetic run in fifty ended in another state."}, "notes": ["A learned potential took the relaxation's first steps, and DFT finished it. No distortion of lower symmetry was looked for, except any that an order of spins or orbitals brings, so the crystal may be unstable against one.", "The hull is built from a list of measured and predicted phases of these elements, in the same method. Most of those were relaxed by a learned potential and then loosely by DFT, which in a few left the potential's cell as it was.", "In our tests the cohesive energies of 22 transition metals missed by 0.4 eV per atom on average, and a compound carries its elements' errors in proportion.", "The states at the Fermi level are averaged over about 0.1 eV.", "The formation energy is relative to fcc Ca, fcc Rh and black As (not its usual form).", "Our list of phases has no other structure of this formula, so none was compared."], "caution": "Some of these results are doubtful; see the notes after them.", "structure": {"cell": {"a": 4.156, "c": 10.433}, "sites": [["Ca", "2a", 0, 0, 0], ["Rh", "4d", 0, 0.5, 0.25], ["As", "4e", 0, 0, 0.3754]], "relaxed_in": "r²SCAN", "before_relaxation": {"source": "a calculated one from the Open Quantum Materials Database", "space_group": "I4/mmm", "cell": {"a": 4.158, "c": 10.542}, "sites": [["Ca", "2a", 0, 0, 0], ["Rh", "4d", 0, 0.5, 0.25], ["As", "4e", 0, 0, 0.378]]}}, "values": {"formation_energy_eV_per_atom": -0.843, "energy_above_hull_meV_per_atom": 38, "cohesive_energy_eV_per_atom": 4.58, "band_gap_eV": 0.0, "states_at_fermi_level_per_eV_per_atom": 0.53, "unenhanced_sommerfeld_coefficient_mJ_per_K2_per_mol_of_atoms": 1.25, "density_g_per_cm3": 7.29, "volume_Å3_per_atom": 18.02, "magnetic_order": "antiferromagnetic", "kind_of_order_is_decided_in_this_method": false, "net_moment_μB_per_formula_unit": 0.0, "dimensions_of_bonding": 3, "is_polar": false, "nearest_neighbours_Å": {"Rh–As": 2.46, "Ca–As": 3.21}, "neighbours": {"Ca": "8 As at 3.21 Å", "Rh": "4 As at 2.46 Å and 4 Rh at 2.94 Å [RhAs₄ tetrahedron, angles 106 to 116°]", "As": "4 Rh at 2.46 Å, 1 As at 2.60 Å and 4 Ca at 3.21 Å"}, "shortest_distances_of_other_pairs_Å": {"Ca–Rh": 3.33}, "lowest_mixture_of_other_formulas": [{"formula": "Ca5Rh19As12", "space_group": "P-62m", "share_of_atoms": 0.697, "formation_energy_eV_per_atom": -0.804, "structure_is_by_analogy": true}, {"formula": "CaAs", "space_group": "P-62m", "share_of_atoms": 0.206, "formation_energy_eV_per_atom": -1.288, "structure_is_from": "the Materials Project"}, {"formula": "RhAs2", "space_group": "P2_1/c", "share_of_atoms": 0.097, "formation_energy_eV_per_atom": -0.568, "structure_is_from": "the Materials Project"}], "energy_above_that_mixture_meV_per_atom": 38}, "notes_on_the_results": {"notes": ["Through its 8 As, Ca shares faces with 4 Ca, edges with 4 Ca and 8 Rh, and corners with 16 Rh. Through its 4 As, Rh shares edges with 4 Ca and 4 Rh, and corners with 8 Ca and 4 Rh (Rh–As–Rh 116°).", "The magnetic order is undecided, since the lowest states are too close to rank with confidence. DFT often gives a metal weak moments that the real one lacks, so this one's may not be real."]}, "run_times": {"relaxation_and_ground_state": ["The learned potential PET-MAD, first guess at the structure, which DFT may not use (5 atoms): 14 s on 4 vCPUs (AMD EPYC).", "r²SCAN single point, 11 runs: from 11 s (5 atoms, 512 k-points, light settings) to 39 s (10 atoms, 256 k-points, spin-polarised, light settings) on 4 vCPUs (Intel Xeon), summing to 4.0 min.", "r²SCAN single point, 3 runs (10 atoms, spin-polarised): from 7 s (486 k-points) to 14 s (288 k-points, light settings) on 16 vCPUs (Intel Xeon), summing to 31 s.", "r²SCAN relaxation, 3 runs (5 atoms): from 15 s (400 k-points, 5 steps) to 35 s (400 k-points, spin-polarised, 8 steps) on 4 vCPUs (Intel Xeon), summing to 73 s.", "r²SCAN relaxation, 2 runs (spin-polarised, 5 steps): 12 s (5 atoms, 972 k-points) and 26 s (10 atoms, 486 k-points) on 16 vCPUs (Intel Xeon).", "r²SCAN single point with band energies (10 atoms, 486 k-points, bands at 126 k-points, spin-polarised): 37 s on 16 vCPUs (Intel Xeon).", "Together these used 50 vCPU-minutes."]}}